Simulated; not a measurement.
{"formula": "ZrRu2", "space_group": "P6_3/mmc", "property": "relaxed structure and formation energy", "method": {"name": "r²SCAN", "program": "dft", "known_error": "On alloys and other crystals with few anions or none in our tests, it missed measured formation enthalpies by 0.05 eV per atom and volumes by 1.5% on average. Its competing phases and elements may have used one too. Put on one zero, their energies agreed within 0.13 meV per atom in nine of ten, but about one magnetic run in fifty ended in another state."}, "notes": ["A learned potential took the relaxation's first steps, and DFT finished it. No distortion of lower symmetry was looked for, except any that an order of spins or orbitals brings, so the crystal may be unstable against one.", "The hull is built from a list of measured and predicted phases of these elements, in the same method. Most of those were relaxed by a learned potential and then loosely by DFT, which in a few left the potential's cell as it was.", "In our tests the cohesive energies of 22 transition metals missed by 0.4 eV per atom on average, and a compound carries its elements' errors in proportion.", "The states at the Fermi level are averaged over about 0.1 eV.", "A label such as Ru1 counts that element's sites, in the structure's order.", "The formation energy is relative to ω-Zr (lower in r²SCAN than its usual form) and hcp Ru."], "caution": "Some of these results are doubtful; see the notes after them.", "structure": {"cell": {"a": 5.141, "c": 8.575}, "sites": [["Zr", "4f", "1/3", "2/3", 0.0677], ["Ru", "2a", 0, 0, 0], ["Ru", "6h", 0.8284, 0.6568, 0.25]], "relaxed_in": "r²SCAN", "before_relaxation": {"source": "a measured one from the Crystallography Open Database", "space_group": "P6_3/mmc", "cell": {"a": 5.141, "c": 8.509}, "sites": [["Zr", "4f", "1/3", "2/3", 0.058], ["Ru", "2a", 0, 0, 0], ["Ru", "6h", 0.833, 0.666, 0.25]]}}, "values": {"formation_energy_eV_per_atom": -0.4, "energy_above_hull_meV_per_atom": 80, "cohesive_energy_eV_per_atom": 6.49, "band_gap_eV": 0.0, "states_at_fermi_level_per_eV_per_atom": 0.96, "unenhanced_sommerfeld_coefficient_mJ_per_K2_per_mol_of_atoms": 2.25, "density_g_per_cm3": 9.93, "volume_Å3_per_atom": 16.35, "magnetic_order": "none", "dimensions_of_bonding": 3, "is_polar": false, "nearest_neighbours_Å": {"Ru–Ru": 2.49, "Zr–Ru": 3.01}, "neighbours": {"Zr": "12 Ru (6 at 3.01, 3 at 3.02 and 3 at 3.08 Å) and 4 Zr (1 at 3.13 and 3 at 3.19 Å)", "Ru1": "6 Ru at 2.63 Å and 6 Zr at 3.02 Å [icosahedron]", "Ru2": "6 Ru (2 at 2.49, 2 at 2.63 and 2 at 2.65 Å) and 6 Zr (4 at 3.01 and 2 at 3.08 Å) [icosahedron]"}, "lowest_mixture_of_other_formulas": [{"formula": "ZrRu", "space_group": "Pm-3m", "share_of_atoms": 0.667, "formation_energy_eV_per_atom": -0.72, "structure_is_from": "the Materials Project"}, {"formula": "Ru", "share_of_atoms": 0.333}], "energy_above_that_mixture_meV_per_atom": 80}, "measured": ["Measured at an unlisted temperature: a = 5.141 Å and c = 8.509 Å (Wallbaum, Naturwissenschaften 30, 149, 1942; COD 1539261). Cells that old were often given in kX units, and so may be 0.2% too short. The relaxed volume is 0.8% larger. In the measured cell, the relaxed fractional coordinates put every atom within 0.09 Å of its measured place.", "Measured: band gap 0 eV (C14, a metal, no gap).", "Measured: volume 16.23 Å³/atom (diffraction)."], "notes_on_the_results": {"notes": ["Learned potentials relaxed some other structures of this formula and put them higher, and DFT didn't calculate them, so one may still be lower. Of those with another symmetry than this one, the nearest is in space group Fd-3m, and is estimated to lie about 40 meV per atom higher.", "The relaxed crystal is itself among the listed phases, one from the Materials Project, and the Materials Project or the COD lists a sample in its space group.", "No lower state came from starting with parallel or opposed spins."]}, "run_times": {"relaxation_and_ground_state": ["r²SCAN single point, 15 runs (12 atoms): from 8 s (192 k-points, light settings) to 52 s (196 k-points, spin-polarised, light settings) on 4 vCPUs (AMD EPYC), summing to 5.9 min.", "r²SCAN single point, 3 runs (spin-polarised, light settings): from 19 s (12 atoms, 196 k-points) to 28 s (24 atoms, 96 k-points) on 16 vCPUs (AMD EPYC), summing to 66 s.", "r²SCAN relaxation (12 atoms, 320 k-points, 4 steps): 7 s on 16 vCPUs (AMD EPYC).", "r²SCAN single point with band energies (12 atoms, 320 k-points, bands at 125 k-points): 10 s on 16 vCPUs (AMD EPYC).", "Together these used 46 vCPU-minutes."]}}